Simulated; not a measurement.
{"formula": "CuAlTeSe", "space_group": "Cc", "property": "point defect", "of": {"defect": "N on Te's site"}, "method": {"name": "r²SCAN supercell at one k-point, searched from several starting structures in PBEsol, corrected for its size, and set against HSE06's band edges", "program": "VASP 6.6.1, with our DFT code for the band edges and the permittivity, and pydefect 0.10.1 for the correction", "known_error": "Twenty-four acceptors' levels were 0.26 eV from measured ones on average, and mostly too deep; formation energies were 0.5 eV off for Schottky and Frenkel pairs, nearly all in halides, and a like calculation of neutral oxygen vacancies was 0.8 eV off."}, "notes": ["Charges from +1 to −1 were calculated, in a supercell of 48 atoms whose images lie 10.8 Å apart. There, at one mean-value k-point, away from Γ, VASP relaxed nine defect structures with PBEsol, and then, with r²SCAN, the best at each charge that the defect held. A relaxation stops, often at its first step in the second functional, once it is predicted to gain under 4 meV more in the first or 8 meV in the second, and that gain is counted. One that runs out of steps may have up to 50 meV left. The size correction (after Kumagai and Oba) uses a static permittivity of 9.6 to 9.9 by axis.", "N₂ is taken as no richer than at 1000 K and 1 bar, and all else is at 0 K.", "Only the nearest neighbours are listed, so longer bonds may be left out.", "The remaining notes are on the crystal's structure and ground state.", "r²SCAN puts Cu's and Ag's filled d levels too high, so such a compound's gap is typically 0.6 to 1.1 eV too narrow, and can close."], "structure": {"cell": {"a": 8.228, "b": 8.225, "c": 7.037, "beta": 124.99}, "sites": [["Cu", "4a", 0, 0.1375, 0], ["Al", "4a", 0.0245, 0.3869, 0.499], ["Te", "4a", 0.1355, 0.1218, 0.7498], ["Se", "4a", 0.1385, 0.3758, 0.2491]], "relaxed_in": "r²SCAN", "starting_structure": "a calculated one from the Open Quantum Materials Database"}, "values": {"host_band_gap_eV": 2.16, "stable_charges": [0, -1], "transition_levels": [{"charges": "0/-1", "above_valence_band_eV": 0.07, "below_conduction_band_eV": 2.09, "kind": "shallow acceptor"}], "formation_energy_with_fermi_level_at_valence_band_top_eV": {"0": 3.17, "-1": 3.24}, "formation_energy_with_fermi_level_in_mid_gap_eV": 2.16, "growth_for_these_energies": {"favours_the_defect": "most", "chemical_potentials_from_elements_at_0_K_eV": {"N": -1.79, "Te": -0.04}, "in_equilibrium_with": ["the phases into which the crystal would decompose, in its place", "solid CuAlTe₂ from the Materials Project", "solid AlN from the Materials Project", "solid CuTe from our own calculations"]}}, "ground_state": {"method": "r²SCAN", "program": "our DFT code", "energy_above_hull_meV_per_atom": 16, "magnetic_order": "none"}, "notes_on_the_results": {"notes": ["Aligned by the mean electrostatic potential, HSE06's valence-band top lies 0.59 eV below r²SCAN's, and its conduction-band bottom 0.05 eV above r²SCAN's, whose gap is 1.52 eV with the supercell's settings. These values leave out spin–orbit coupling, which narrows the ground state's gap by 0.05 eV. Unless it is said below, a deep level stays put while those edges move, so its depth changes by that edge's shift.", "The level (0/−1) is shallow: no deeper state of its hole was found by a search that began in PBEsol, and a hydrogen-like model with a calculated band mass of 0.47 free-electron masses binds it by roughly 0.068 eV.", "At a charge of −1, it has 2 Al at 1.85 Å and 2 Cu at 1.96 to 1.99 Å, where Te had 2 Cu at 2.57 Å and 2 Al at 2.62 Å, and lies 0.4 Å off the site, and 2 Cu atoms have moved 0.9 to 1.1 Å towards the defect's site.", "These energies put the crystal 16 meV per atom above its competing phases of other formulas, which is within the functional's error, so it is taken as level with them, which narrows the chemical potentials' range or fixes them."]}, "run_times": {"this_property": ["Our DFT code, r²SCAN single point (8 atoms, 60 k-points): 10 s on 4 vCPUs (Intel Xeon).", "Our DFT code, HSE06 single point with band energies (8 atoms, 60 k-points, bands at 3 k-points): 89 s on 16 vCPUs (Intel Xeon).", "Our DFT code, r²SCAN single point with band energies (8 atoms, 100 k-points, bands at 4 k-points): 20 s on 4 vCPUs (Intel Xeon).", "Our DFT code, r²SCAN DFPT Γ-point phonons, permittivity and Born charges with their ground state (8 atoms, 75 k-points, 320-point k-mesh for the density and further k-points of its own for the field's response): 83 s on 16 vCPUs (AMD EPYC).", "pydefect, finite-size charge corrections, 7 runs: 2 to 3 s each on 4 vCPUs (Intel Xeon), summing to 16 s.", "Its runs, timed or not, include those on the perfect crystal, and any on an element, but not those behind its hull of competing phases."]}}